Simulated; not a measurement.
{"formula": "Cs2Sr2AsP", "space_group": "P4mm", "property": "relaxed structure and formation energy", "method": {"name": "r²SCAN+rVV10", "program": "dft"}, "notes": ["A learned potential took the relaxation's first steps, and DFT finished it. No distortion of lower symmetry was looked for, except any that an order of spins or orbitals brings, so the crystal may be unstable against one.", "The hull is built from a list of measured and predicted phases of these elements, in the same method. Most of those were relaxed by a learned potential and then loosely by DFT, which in a few left the potential's cell as it was.", "A label such as Cs1 counts that element's sites, in the structure's order.", "Our list of phases has no other structure of this formula, so none was compared.", "The gap in r²SCAN+rVV10 is typically 20 to 30% too narrow, by our tests."], "values": {"formation_energy_eV_per_atom": -0.976, "energy_above_hull_meV_per_atom": 1, "cohesive_energy_eV_per_atom": 2.98, "band_gap_eV": 1.58, "gap_is_direct": false, "least_direct_gap_eV": 1.7, "density_g_per_cm3": 3.85, "volume_Å3_per_atom": 39.3, "magnetic_order": "none", "dimensions_of_bonding": 3, "is_polar": true, "nearest_neighbours_Å": {"Sr–P": 3.05, "Sr–As": 3.11, "Cs–As": 3.54, "Cs–P": 3.56}, "neighbours": {"Cs1": "1 As at 3.54 Å, 4 Sr at 4.07 Å and 4 P at 4.13 Å", "Cs2": "1 P at 3.56 Å, 4 As at 4.12 Å and 4 Sr at 4.14 Å", "Sr": "2 P at 3.05 Å and 2 As at 3.11 Å [SrP₂As₂ tetrahedron, angles 104 to 123°]", "As": "4 Sr at 3.11 Å and 5 Cs (1 at 3.54 and 4 at 4.12 Å)", "P": "4 Sr at 3.05 Å and 5 Cs (1 at 3.56 and 4 at 4.13 Å)"}, "shortest_distances_of_other_pairs_Å": {"Sr–Sr": 3.8}, "lowest_mixture_of_other_formulas": [{"formula": "CsSrAs", "space_group": "P4/nmm", "share_of_atoms": 0.5, "formation_energy_eV_per_atom": -1.02, "structure_is_from": "OQMD"}, {"formula": "CsSrP", "space_group": "P4/nmm", "share_of_atoms": 0.5, "formation_energy_eV_per_atom": -0.933, "structure_is_from": "OQMD"}], "energy_above_that_mixture_meV_per_atom": 1}, "structure": {"cell": {"a": 5.379, "c": 8.151}, "sites": [["Cs", "1a", 0, 0, 0], ["Cs", "1b", 0.5, 0.5, 0.2399], ["Sr", "2c", 0.5, 0, 0.626], ["As", "1a", 0, 0, 0.4342], ["P", "1b", 0.5, 0.5, 0.8034]], "relaxed_in": "r²SCAN+rVV10", "before_relaxation": {"source": "a calculated one from the Open Quantum Materials Database", "space_group": "P4mm", "cell": {"a": 5.438, "c": 8.22}, "sites": [["Cs", "1a", 0, 0, 0], ["Cs", "1b", 0.5, 0.5, 0.2421], ["Sr", "2c", 0.5, 0, 0.6274], ["As", "1a", 0, 0, 0.4351], ["P", "1b", 0.5, 0.5, 0.8023]]}}, "notes_on_the_results": {"notes": ["Through its 2 As and 2 P, Sr shares edges with 4 Sr, and corners with 4 Sr (Sr–As/P–Sr 120 to 123°). That count leaves out Cs.", "The formation energy is relative to bcc Cs, fcc Sr (ferromagnetic in r²SCAN+rVV10, unlike the real metal; the moments lower that metal by about 8 meV per Sr atom), grey As and black P (measured enthalpies usually start from red P or else from white P, which lies higher).", "No moments survive from a start with parallel spins.", "The band gap is indirect, from M to Γ. The least direct gap lies at Γ."], "on_the_method": {"known_error": "On compounds with a large volume per atom in our tests, it missed measured formation enthalpies by 0.06 eV per atom and volumes by 1.7% on average. Its competing phases and elements may have used any of our builds. Put on one zero, their energies agreed within 0.13 meV per atom in nine of ten, but about one magnetic run in fifty ended in another state."}}, "run_times": {"relaxation_and_ground_state": ["The learned potential PET-MAD, first guess at the structure, which DFT may not use (6 atoms): 12 s on 4 vCPUs (AMD EPYC).", "r²SCAN+rVV10 single point (6 atoms, 36 k-points, spin-polarised): 14 s on 4 vCPUs (Intel Xeon).", "r²SCAN+rVV10 relaxation, 2 runs (6 atoms): 16 s (150 k-points, 2 steps) and 24 s (36 k-points, 7 steps) on 4 vCPUs (Intel Xeon).", "r²SCAN+rVV10 single point with band energies, 2 runs (6 atoms, 36 k-points): 8 s (bands at 6 k-points) and 17 s (bands at 46 k-points) on 4 vCPUs (Intel Xeon).", "Together these used 6.1 vCPU-minutes."]}}